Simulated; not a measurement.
{"formula": "Cu4IBr2Cl", "space_group": "I-42m", "property": "band gap", "method": {"name": "HSE06, without phonons or spin–orbit coupling, but for the values that name the coupling", "program": "dft", "known_error": "In our tests on 80 compounds of Cu or Ag, HSE06 missed the measured gap by 0.35 eV on average, and was usually too narrow."}, "notes": ["The change that spin–orbit coupling makes to the gap is from HSE06 made self-consistent with it.", "The remaining notes are on the crystal's structure and ground state.", "r²SCAN binds monovalent Cu in halides too weakly against divalent Cu and the metal, by 0.3 to 0.5 eV for each Cu atom in our tests against measurement. So it makes the real CuCl, CuBr and CuI unstable, and halides with less Cu too stable."], "structure": {"cell": {"a": 5.653, "c": 11.435}, "sites": [["Cu", "8i", 0.2315, 0.2315, 0.376], ["I", "2a", 0, 0, 0], ["Br", "4d", 0, 0.5, 0.25], ["Cl", "2b", 0, 0, 0.5]], "relaxed_in": "r²SCAN", "starting_structure": "a calculated one from the Alexandria database"}, "values": {"band_gap_eV": 2.37, "gap_type": "direct", "valence_top_at": "Γ", "conduction_bottom_at": "Γ", "least_direct_gap_eV": 2.37, "band_gap_with_spin_orbit_eV": 2.28, "least_direct_gap_with_spin_orbit_eV": 2.28}, "ground_state": {"method": "r²SCAN", "program": "dft", "energy_above_hull_meV_per_atom": 50, "band_gap_eV": 1.13, "band_gap_with_spin_orbit_eV": 1.09, "magnetic_order": "none"}, "run_times": {"this_property": ["HSE06 single point with band energies (8 atoms, 75 k-points, bands at 2 k-points): 32 s on 16 vCPUs (Intel Xeon).", "HSE06 single point (8 atoms, 3×3×3 k-mesh): 10 s on 16 vCPUs (Intel Xeon).", "HSE06+SOC single point (8 atoms, 3×3×3 k-mesh): 44 s on 16 vCPUs (Intel Xeon).", "Together these used 23 vCPU-minutes."]}}